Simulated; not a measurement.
{"formula": "Sr2ZnCoO2S2", "space_group": "P3m1", "property": "electric field gradients and quadrupole couplings", "method": {"name": "r²SCAN", "program": "dft", "known_error": "In our tests on 74 crystals, none a known magnet or with a U, 83 quadrupole couplings lay typically 10% from the measured ones, but small ones can be far off, and in four salts with nearly degenerate d orbitals Fe's Mössbauer splittings were mostly 1.6 to 3 times too large."}, "notes": ["The gradients are for atoms at rest. Vzz is the tensor's principal value of largest size. A coupling is the size of eQVzz/h, for the isotope's tabulated quadrupole moment Q (Stone, IAEA, INDC(NDS)-0833, 2021). A site's number counts its element's sites in the structure's order.", "The gradients are those of the magnetic state, whose order, uneven filling of the orbitals or slight distortion can give a site a gradient or an asymmetry that the structure's symmetry forbids. Where it makes a site's atoms differ, the largest is given. An NQR line leaves out the hyperfine field of that order, which would split it.", "The remaining notes are on the crystal's structure and ground state.", "r²SCAN can choose the wrong magnetic order, or give one to a crystal that really has none.", "r²SCAN puts the magnetic metals Cr, Fe and Co too low in energy beside many of their compounds, so this crystal's energy above the hull may be too high."], "caution": "The crystal's structure or ground state is in some doubt; see the notes after the results.", "values": {"sites": {"Sr1": {"Vzz_1e21_V_per_m2": 7.99, "asymmetry": 0.01, "isotope": "87Sr", "quadrupole_coupling_size_MHz": 58.9, "highest_NQR_line_MHz": 9.82}, "Sr2": {"Vzz_1e21_V_per_m2": 8.57, "asymmetry": 0.0, "isotope": "87Sr", "quadrupole_coupling_size_MHz": 63.2, "highest_NQR_line_MHz": 10.5}, "Zn": {"Vzz_1e21_V_per_m2": -7.12, "asymmetry": 0.0, "isotope": "67Zn", "quadrupole_coupling_size_MHz": 21.0, "highest_NQR_line_MHz": 6.3}, "Co": {"Vzz_1e21_V_per_m2": 2.83, "asymmetry": 0.31, "Vzz_axis": "along c (towards a neighbouring O)", "isotope": "59Co", "quadrupole_coupling_size_MHz": 28.8, "highest_NQR_line_MHz": 6.11}, "O1": {"Vzz_1e21_V_per_m2": 3.98, "asymmetry": 0.05, "isotope": "17O", "quadrupole_coupling_size_MHz": 2.46, "highest_NQR_line_MHz": 0.738}, "O2": {"Vzz_1e21_V_per_m2": 5.73, "asymmetry": 0.0, "isotope": "17O", "quadrupole_coupling_size_MHz": 3.55, "highest_NQR_line_MHz": 1.06}, "S1": {"Vzz_1e21_V_per_m2": -4.06, "asymmetry": 0.09, "isotope": "33S", "quadrupole_coupling_size_MHz": 6.81, "highest_NQR_line_MHz": 3.41}, "S2": {"Vzz_1e21_V_per_m2": -5.36, "asymmetry": 0.0, "isotope": "33S", "quadrupole_coupling_size_MHz": 8.99, "highest_NQR_line_MHz": 4.49}}}, "structure": {"cell": {"a": 3.908, "c": 11.4}, "sites": [["Sr", "1a", 0, 0, 0], ["Sr", "1b", "1/3", "2/3", 0.4911], ["Zn", "1c", "2/3", "1/3", 0.7273], ["Co", "1c", "2/3", "1/3", 0.2311], ["O", "1c", "2/3", "1/3", 0.0687], ["O", "1c", "2/3", "1/3", 0.5624], ["S", "1a", 0, 0, 0.2946], ["S", "1b", "1/3", "2/3", 0.8029]], "relaxed_in": "r²SCAN", "starting_structure": "a calculated one from the Open Quantum Materials Database"}, "ground_state": {"method": "r²SCAN", "program": "dft", "energy_above_hull_meV_per_atom": 5, "magnetic_order": "antiferromagnetic"}, "notes_on_the_results": {"notes": ["By Löwdin's projections, Co's d orbitals hold 7.43 electrons, and dxy + dx²−y² − (dxz + dyz)/2 − dz² is +0.31, with z along the axis of Vzz. These counts move charge from anions to cations, so they compare only between sites with like neighbours, and to about 0.03 electron. A positive imbalance makes Vzz more positive, but uneven p orbitals, which aren't counted, often outweigh it.", "The remaining notes are on the crystal's structure and ground state.", "A non-collinear magnetic order, of which none was calculated, is likely to be lower.", "Without a U, the gap in r²SCAN of a compound with moments on an open d shell can be several times too narrow."]}, "run_times": {"this_property": ["r²SCAN single point with electric field gradients (32 atoms, 144 k-points, spin-polarised): 2.9 min on 16 vCPUs (AMD EPYC).", "r²SCAN single point (32 atoms, 144 k-points, spin-polarised): 4.3 min on 16 vCPUs (AMD EPYC).", "Together these used 1.9 vCPU-hours."]}}